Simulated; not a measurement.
{"formula": "ScCoNiP2", "space_group": "I-4m2", "property": "Bader charges", "method": {"name": "r²SCAN, with Bader's analysis of the density", "program": "our DFT code", "known_error": "In our tests on over 100 crystals, our DFT code's and VASP's mean charges of an element differed by 0.01 e in the median, and by about 0.3 e at most, in perchlorates, where our DFT code's match a calculation with all the electrons."}, "notes": ["A Bader charge is not an oxidation state: in a salt it's usually smaller, and in an alloy it also counts how the atoms share the space.", "Our own script averages the atoms' charges, and gives any maximum of the density on a bond between two like atoms of a non-metal or metalloid to those atoms.", "Electrons between the atoms, as in an electride, count as an atom's unless the density has a maximum there.", "The remaining notes are on the crystal's structure and ground state.", "r²SCAN puts the magnetic metals Cr, Fe and Co too low in energy beside many of their compounds, so one that has been made can seem unstable, most of all where that element is among its competing phases.", "r²SCAN can give a metal moments that are too large, or that the real one lacks, and can choose the wrong order."], "structure": {"cell": {"a": 3.697, "c": 9.349}, "sites": [["Sc", "2a", 0, 0, 0], ["Co", "2c", 0, 0.5, 0.25], ["Ni", "2d", 0, 0.5, 0.75], ["P", "4e", 0, 0, 0.3819]], "relaxed_in": "r²SCAN", "starting_structure": "a calculated one from the Alexandria database"}, "values": {"mean_charges_e": {"Sc": 1.61, "Co": 0.03, "Ni": -0.05, "P": -0.8}, "mean_basin_volumes_Å3": {"Sc": 10.4, "Co": 11.1, "Ni": 11.1, "P": 15.7}}, "ground_state": {"method": "r²SCAN", "program": "our DFT code", "energy_above_hull_meV_per_atom": 35, "magnetic_order": "antiferromagnetic"}, "run_times": {"this_property": ["Our DFT code, r²SCAN single point with Bader charges (10 atoms, 784 k-points, spin-polarised): 48 s on 16 vCPUs (AMD EPYC)."]}}